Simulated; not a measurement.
{"formula": "TbMnO3", "space_group": "Pnma", "property": "the optical frequencies, with the atoms that move in each", "method": {"name": "lattice dynamics at Γ, starting from the crystal as relaxed in PBE", "program": "our DFT code", "run_in": "PBE", "as_run": ["Our DFT code calculated the vibrations at Γ by perturbation theory in PBE, for the relaxed crystal, in its magnetic order and averaged over that order's domains."], "in_general": "The harmonic frequencies at the zone centre of the primitive cell are calculated in the ground state's own method and magnetic order, for a metal or an insulator. They leave out the longitudinal shift, anharmonicity and the rest of the zone, so they can't show that a crystal is stable. Against 15 or more crystals' measurements, r²SCAN's and HSE06's highest frequency was typically 2 or 3% off, more if soft. Our DFT code gives the force constants, or VASP the forces on displaced atoms, from which our own scripts take them. The scripts impose the crystal's symmetry and the acoustic sum rule, and find the modes.", "caveats": ["Our PAW files hold the 4f electrons of Tb in the core, as those of a trivalent ion, so its 4f moments and levels are left out unless a method treats that shell by name."]}, "notes": ["Our DFT code calculated the vibrations at Γ by perturbation theory in PBE, for the relaxed crystal, in its magnetic order and averaged over that order's domains."], "values": {"lowest_optical_vibration_at_Γ_in_cm⁻¹": 69, "highest_vibration_at_Γ_without_the_longitudinal_shift_in_cm⁻¹": 619}, "structure": {"cell": {"a": 5.944, "b": 7.369, "c": 5.297}, "sites": [["Tb", "4c", 0.088, 0.25, 0.4811], ["Mn", "4a", 0, 0, 0], ["O", "4c", 0.4656, 0.25, 0.6103], ["O", "8d", 0.1697, 0.5526, 0.7025]], "relaxed_in": "PBE", "starting_structure": "a measured one from the Crystallography Open Database"}, "notes_on_the_results": {"notes": ["Optical vibrations at Γ in cm⁻¹, each with the element that has the largest share of its kinetic energy: 69 (76% Tb), 83 (73% Tb), 102 (65% Tb), 107 (98% Tb), 108 (97% Tb), 130 (98% Tb), 132 (96% Tb), 153 (94% Tb), 154 (50% Mn), 156 (59% Mn), 159 (99% Tb), 168 (43% Mn), 171 (68% Mn), 177 (69% Mn), 190 (60% Mn), 190 (50% Mn), 229 (46% O), 234 (62% Mn), 242 (55% Mn), 268 (99% O), 268 (49% O), 272 (96% O), 289 (57% O), 300 (99% O), 302 (99% O), 304 (94% O), 305 (67% O), 307 (88% O), 312 (54% O), 313 (98% O), 314 (99% O), 334 (97% O), 334 (50% Mn), 352 (98% O), 358 (72% O), 370 (100% O), 371 (76% Mn), 375 (88% O), 433 (100% O), 437 (100% O), 446 (100% O), 450 (87% O), 464 (100% O), 478 (95% O), 481 (68% O), 487 (100% O), 497 (75% O), 498 (67% O), 501 (98% O), 501 (100% O), 529 (73% O), 539 (79% O), 543 (88% O), 551 (90% O), 552 (100% O), 588 (100% O), 619 (99% O). In a polar crystal these are the transverse frequencies.", "Each element's frequency in cm⁻¹, if one of its atoms moved in every primitive cell, all in step, with the other atoms held, as a root mean square over sites and directions: Tb 140, Mn 292 and O 411. The root mean square of all the frequencies at Γ, with the three acoustic ones as zero, is 350 cm⁻¹."]}, "run_times": {"this_calculation": ["Our DFT code, PBE DFPT Γ-point phonons with their ground state (40 atoms, 48 k-points, spin-polarised): 3.7 h on 16 vCPUs (Intel Xeon)."]}}